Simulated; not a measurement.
{"formula": "Na2NiH5", "space_group": "P4/mmm", "property": "Bader charges", "method": {"name": "r²SCAN, with Bader's analysis of the density", "program": "our DFT code", "known_error": "In our tests on over 100 crystals, our DFT code's and VASP's mean charges of an element differed by 0.01 e in the median, and by about 0.3 e at most, in perchlorates, where our DFT code's match a calculation with all the electrons."}, "notes": ["Sites are numbered by element in the order of the structure's list, and are given only where an element's atoms differ by 0.05 e or more.", "A Bader charge is not an oxidation state: in a salt it's usually smaller, and in an alloy it also counts how the atoms share the space.", "Our own script averages the atoms' charges, and gives any maximum of the density on a bond between two like atoms of a non-metal or metalloid to those atoms.", "Electrons between the atoms, as in an electride, count as an atom's unless the density has a maximum there."], "values": {"mean_charges_e": {"Na": 0.86, "Ni": 0.31, "H": -0.4}, "charges_of_unlike_sites_e": {"H1": -0.3, "H2": -0.43}, "mean_basin_volumes_Å3": {"Na": 9.6, "Ni": 11.8, "H": 10.1}}, "structure": {"cell": {"a": 4.977, "c": 3.332}, "sites": [["Na", "2e", 0, 0.5, 0.5], ["Ni", "1a", 0, 0, 0], ["H", "1b", 0, 0, 0.5], ["H", "4j", 0.2159, 0.2159, 0]], "relaxed_in": "r²SCAN", "starting_structure": "a calculated one, made by putting other elements into a structure from the Materials Project or the Crystallography Open Database and relaxing it with the learned potential PET-OMat"}, "ground_state": {"method": "r²SCAN", "program": "our DFT code", "energy_above_hull_meV_per_atom": 0, "magnetic_order": "none"}, "run_times": {"this_property": ["Our DFT code, r²SCAN single point with Bader charges (8 atoms, 980 k-points): 13 s on 4 vCPUs (Intel Xeon)."]}}